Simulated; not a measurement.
{"formula": "LiFeV(PO4)2F2", "space_group": "P1", "property": "orbital make-up of the electronic states", "method": {"name": "r²SCAN+U (U = 2.5 eV on Fe and 1 eV on V), with Löwdin's projections of the states", "program": "our DFT code", "known_error": "In our tests on eleven compounds of Cr to Ni, VASP's U, which acts on other orbitals than our DFT code's, gave the d states 1 to 9 points more of the valence edge, in one made the lowest empty state another band's, and moved the d states' centre up by up to 0.4 eV and the anion's p down by up to 0.6 in the five where those were compared, while another choice of orbitals often changes a share by 10 to 60% of itself."}, "notes": ["Our DFT code projects the states on free atoms' orbitals, made orthogonal by Löwdin's method, and our own script averages over energy, so counts and shares are approximate.", "A shell's centre is the mean energy of the middle 80% of its filled states, over all its element's atoms, and its marks are the means around their 10% and 90% points. Its count includes its share of the bonds, so a formally empty shell has one too.", "What a shell has below the lowest energy that is counted, as in the 2s bands of N, O and F, is left out, so its count can be short.", "Energies are from the valence-band top, and states are counted down to −12 eV. A shell may have gaps between its marks, so its centre is a mean and needn't be a level. Weight in a distant band can pull a mark far out, and the centre too.", "The U lowers the filled states of the shell that it acts on and raises the empty ones, so these figures depend on its size.", "The shares of the highest filled and the lowest empty state are means over any states that are degenerate with them. Those within 0.3 eV can differ, since a flatter band nearby can outweigh that state.", "The rest of the states lies in shells that aren't named, such as most elements' outer s, or in no orbital, as between the atoms. Most metals' empty p shells aren't projected on, so their neighbours' counts and shares take in part of that weight.", "The remaining notes are on the crystal's structure and ground state.", "In our tests on oxides, the gap in r²SCAN with a U missed measured ones by 0.5 eV on average, and was about as often too wide as too narrow.", "r²SCAN+U can choose the wrong magnetic order, or give one to a crystal that really has none."], "caution": "The crystal's structure or ground state is in some doubt; see the notes after the results.", "structure": {"cell": {"a": 5.074, "b": 5.281, "c": 7.264, "alpha": 109.86, "beta": 105.86, "gamma": 97.04}, "sites": [["Li", "1a", 0, 0, 0], ["Fe", "1a", 0.5783, 0.9355, 0.3328], ["V", "1a", 0.0698, 0.4336, 0.8225], ["P", "1a", 0.5047, 0.5578, 0.5857], ["P", "1a", 0.6329, 0.3156, 0.0688], ["O", "1a", 0.3115, 0.2289, 0.9531], ["O", "1a", 0.3356, 0.5642, 0.7392], ["O", "1a", 0.4265, 0.2652, 0.4234], ["O", "1a", 0.4284, 0.77, 0.4973], ["O", "1a", 0.7248, 0.1032, 0.1576], ["O", "1a", 0.7245, 0.6123, 0.2253], ["O", "1a", 0.7936, 0.2883, 0.9092], ["O", "1a", 0.8181, 0.6491, 0.7278], ["F", "1a", 0.2067, 0.7573, 0.0845], ["F", "1a", 0.934, 0.121, 0.5693]], "relaxed_in": "r²SCAN+U (U = 2.5 eV on Fe and 1 eV on V)", "starting_structure": "a calculated one from the Materials Project"}, "values": {"filled_shells": {"Fe 3d": {"electrons_per_atom": 5.6, "centre_eV": -6.23, "lower_mark_eV": -8.0, "upper_mark_eV": -2.4}, "V 3d": {"electrons_per_atom": 2.9, "centre_eV": -3.46, "lower_mark_eV": -7.2, "upper_mark_eV": 0.0}, "P 3p": {"electrons_per_atom": 1.0, "centre_eV": -5.55, "lower_mark_eV": -7.1, "upper_mark_eV": -2.7}, "O 2p": {"electrons_per_atom": 5.0, "centre_eV": -3.34, "lower_mark_eV": -7.0, "upper_mark_eV": -1.0}, "F 2p": {"electrons_per_atom": 5.6, "centre_eV": -4.47, "lower_mark_eV": -6.3, "upper_mark_eV": -2.7}}, "shares_within_0.3_eV_of_the_valence_band_top_percent": {"V 3d": 60, "O 2p": 29, "F 2p": 7, "Fe 3d": 1, "the rest": 2}, "shares_within_0.3_eV_of_the_conduction_band_bottom_percent": {"V 3d": 74, "O 2p": 17, "Fe 3d": 3, "F 2p": 3, "P 3p": 1, "the rest": 3}, "shares_of_the_highest_filled_state_percent": {"V 3d": 56, "O 2p": 35, "F 2p": 7, "Fe 3d": 1, "the rest": 2}, "shares_of_the_lowest_empty_state_percent": {"V 3d": 78, "O 2p": 16, "P 3p": 2, "Fe 3d": 1, "the rest": 3}}, "ground_state": {"method": "r²SCAN+U", "program": "our DFT code", "energy_above_hull_meV_per_atom": 3, "magnetic_order": "antiferromagnetic"}, "notes_on_the_results": {"notes": ["The remaining notes are on the crystal's structure and ground state.", "The electrons with a U may settle in several states, and this is the lowest that a search found in this cell."]}, "run_times": {"this_property": ["Our DFT code, r²SCAN+U single point with density of states (30 atoms, 72 k-points, 648-point k-mesh for the density of states, spin-polarised): 6.2 min on 16 vCPUs (Intel Xeon)."]}}